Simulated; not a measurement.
{"formula": "TaS2BrCl", "space_group": "P-1", "property": "effective masses", "method": {"name": "r²SCAN+rVV10 without spin–orbit coupling or phonons, as the bare bands' conductivity masses, averaged over each edge's carriers at 300 K", "program": "The DFT code and BoltzTraP2 26.3.1", "known_error": "In our tests against HSE06 with spin–orbit coupling, r²SCAN's mean masses were 8% off for the electrons of 12 semiconductors and 13% off for the holes of nine, which were mostly too light."}, "notes": ["A carrier's mass is the harmonic mean over directions.", "The distance to the next band is the least at one k-point, among the states within 0.1 eV of the edge.", "Spin–orbit coupling on its heavy atoms can change the masses markedly.", "Coordinates of k are in the reciprocal axes of the conventional cell.", "The remaining notes are on the crystal's structure and ground state.", "The gap in r²SCAN+rVV10 is typically 20 to 30% too narrow, by our tests."], "structure": {"cell": {"a": 6.38, "b": 6.407, "c": 7.236, "alpha": 64.44, "beta": 86.74, "gamma": 61.31}, "sites": [["Ta", "2i", 0.2468, 0.122, -0.0005], ["S", "2i", 0.43, 0.1599, 0.6818], ["S", "2i", 0.4707, 0.7937, 0.865], ["Br", "2i", 0.0346, 0.6621, 0.7576], ["Cl", "2i", 0.1337, 0.7681, 0.2207]], "relaxed_in": "r²SCAN+rVV10", "starting_structure": "a calculated one, made by putting other elements into a structure from the Materials Project or the Crystallography Open Database and relaxing it with the learned potential PET-OMat"}, "values": {"electron_mass_mₑ": 1.8, "electron_masses_by_direction_mₑ": {"at 13° from b": 0.81, "at 21° from [10−1]": 4.2, "at 18° from [1−11]": 4.7}, "electron_mass_within_layers_mₑ": 1.4, "electron_density_of_states_mass_mₑ": 4.2, "effective_density_of_conduction_states_at_300_K_per_cm3": 2.2e+20, "conduction_bottom_at": "near k = (−0.45, 0.07, 0.33)", "distance_to_the_next_conduction_band_eV": 0.61, "hole_mass_mₑ": 2.2, "hole_masses_by_direction_mₑ": {"at 5° from c": 0.99, "at 23° from the normal to the bc plane": 3.9, "at 17° from [110]": 15}, "hole_mass_within_layers_mₑ": 3.8, "hole_density_of_states_mass_mₑ": 4.4, "effective_density_of_valence_states_at_300_K_per_cm3": 2.3e+20, "valence_top_at": "near k = (−0.33, 0.11, 0.51)", "distance_to_the_next_valence_band_eV": 1.06}, "ground_state": {"method": "r²SCAN+rVV10", "program": "dft", "energy_above_hull_meV_per_atom": 25, "magnetic_order": "none"}, "run_times": {"this_property": ["r²SCAN+rVV10 single point with band energies, 5 runs (10 atoms, 48 k-points): from 6 s (bands at 148 k-points) to 18 s (bands at 296 k-points) on 16 vCPUs (Intel Xeon), summing to 63 s.", "r²SCAN+rVV10 single point with band energies (10 atoms, 48 k-points, bands at 2 k-points): 13 s on 4 vCPUs (Intel Xeon).", "BoltzTraP2, band interpolation and Boltzmann transport (10 atoms, 2 bands, 675 irreducible k-points): 9 s on 4 vCPUs (Intel Xeon).", "Together these used 18 vCPU-minutes."]}}